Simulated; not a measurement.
{"reaction": "AlEt3(NH2Me) → AlEt3 + MeNH2", "what": "Loss of NH2Me from triethyl(methylamine)aluminium as a neutral molecule, in the gas", "ligands": {"Et": "ethyl", "NH2Me": "methylamine"}, "about": "Each species is calculated as one uncharged molecule in vacuum, in its lowest form found, whatever its form in a real solid, liquid or vapour. Molecules are chosen to fill series, and some have never been made.", "series": ["Loss of L from AlEt3L as a neutral molecule, in the gas", "Loss of NH2Me from Al(NH2Me)Z3 as a neutral molecule, in the gas"], "method": {"program": "The DFT code, in Gaussian basis sets, with all electrons and scalar relativity (X2C).", "structures": "Shapes, conformers and spins were searched with the learned potential OrbMol-v2. The lowest few of each spin were then relaxed in PBE0-D3(BJ), which also gave the harmonic vibrations. That used x2c-TZVPPall on C and H, and the energies' basis on other atoms.", "energies": "Single points on those structures, each with a search for lower electronic states, in x2c-TZVPPall (quadruple zeta from K on) with added diffuse functions, and with no counterpoise correction. Open shells are unrestricted, and so is a singlet where that lowers it. Each species has the spin that is lowest in ωB97M-V, which is the main method. ωB97M(2) is a double hybrid.", "CCSD(T)": "On restricted Hartree–Fock orbitals, in x2c-TZVPPall, plus MP2's change on going to x2c-QZVPPall with added diffuse functions. Hf to Hg instead have cc-pwCVTZ-PP and cc-pwCVQZ-PP, with core potentials. The valence is correlated, with any shells just under it, and the rest is frozen. It isn't extrapolated to a complete basis.", "thermal_terms": "An ideal gas at 1 bar, of rigid rotors with PBE0-D3(BJ)'s unscaled harmonic vibrations. The entropy of modes under about 100 cm⁻¹ is damped by Grimme's formula. Only one conformer counts, so entropies and free energies of floppy molecules are rough. All the methods share these terms, and the spin–orbit shift.", "charges_and_bond_orders": "Intrinsic charges and spin populations come from the DFT code's own form of intrinsic atomic orbitals, and bond orders are Wiberg–Mayer indices in similar orbitals.", "spin_orbit_coupling": "Only degenerate radicals' first-order lowering is counted, from their PBE0 orbitals, or for a free atom from the DFT code's built-in PBE atom."}, "check_against_measurements": "On 25 measured binding enthalpies of neutral ligands (mostly CO on transition metals, and amines and ethers on group 13), ωB97M-V is off by a mean of 13 kJ/mol (12%), and misses the marks that were set beforehand. Its changes between like molecules are 52% off, and 23 of the 27 clear ones have the right sign. The other methods' mean errors are PBE0-D3(BJ) 14% (a miss), r²SCAN-D4 17% (a miss), ωB97M(2) 27% (a miss), CCSD(T) 9.9% on 18. CCSD(T)'s leaves out 2 cases with a free Cu atom or opposed spins, withheld by a rule made after this check showed that such values can be far off.", "check_of_the_search": "Of 139 random reactions that were searched again, with 2.5 times the effort and other random starts, 0 of 263 species and 2 of 32 saddles came out over 4 kJ/mol lower. The largest fall in a barrier was 41 kJ/mol (13%). The reaction enthalpies moved by a mean of 0.1 kJ/mol (0.04%). That leaves out 1 whose repeat hadn't ended.", "products_less_reactants": {"enthalpy_at_298_K_kJ_per_mol": {"ωB97M-V": 113.8, "PBE0-D3(BJ)": 113.9, "r²SCAN-D4": 115.5, "ωB97M(2)": 113.3, "CCSD(T)": 116.3}, "agreement": "The 5 values agree on its sign. They span 3 kJ/mol, or 3% of ωB97M-V's.", "its_parts_kJ_per_mol": {"ωB97M-V electronic energy": 122.4, "spin–orbit shift": 0.0, "PBE0-D3(BJ) zero-point energy": -11.2, "heating to 298 K": 2.6}, "PBE0-D3(BJ)_entropy_at_298_K_J_per_mol_K": 168, "ωB97M-V_Gibbs_energy_at_1_bar_kJ_per_mol": {"298 K": 64, "500 K": 30, "700 K": -3}, "D3(BJ)_dispersion's_part_of_PBE0's_value_kJ_per_mol": 19.7}, "the_broken_bond_in_PBE0-D3(BJ)": {"ligand": "NH2Me", "distances_Å": {"Al–N": 2.061}, "bond_order": 0.41, "relaxed_force_constant_N_per_m": 106, "ligand's_intrinsic_charge_e": 0.25, "ligand's_Bader_charge_e": 0.02, "electronic_energy_to_part_the_unrelaxed_fragments_kJ_per_mol": 150, "their_relaxation_afterwards_kJ_per_mol": {"the rest": -26, "the ligand": -1}}, "ceilings_on_the_rate": {"method": "A rough ceiling, as no path was searched: the equilibrium constant, times the rate at which the two products would rejoin if every collision of hard spheres 5 Å across did so, and at most kT/h. A barrier to rejoining, a change of spin or the need to line up makes the real rate lower, perhaps by powers of ten. It's the forward rate alone, in the high-pressure limit, so a small molecule at a reactor's pressure can be far slower, and a surface far faster. The rates aren't checked against measurements, and an error of 10 kJ/mol changes one 8-fold at 300 °C. The methods share their entropies, whose error can be tenfold too, and isn't in the spread.", "200 °C": {"log10_of_the_rate_per_s": {"ωB97M-V": 6.1, "PBE0-D3(BJ)": 6.1, "r²SCAN-D4": 5.9, "ωB97M(2)": 6.1, "CCSD(T)": 5.8}, "spread_across_methods_in_powers_of_ten": 0.3, "in_ωB97M-V": {"set_by": "the products' parting", "ΔH_kJ_per_mol": 112, "log10_of_the_prefactor_of_exp(−ΔH/RT)_per_s": 18.5}}, "300 °C": {"log10_of_the_rate_per_s": {"ωB97M-V": 8.2, "PBE0-D3(BJ)": 8.2, "r²SCAN-D4": 8.1, "ωB97M(2)": 8.3, "CCSD(T)": 8.0}, "spread_across_methods_in_powers_of_ten": 0.3, "in_ωB97M-V": {"set_by": "the products' parting", "ΔH_kJ_per_mol": 111, "log10_of_the_prefactor_of_exp(−ΔH/RT)_per_s": 18.3}}, "400 °C": {"log10_of_the_rate_per_s": {"ωB97M-V": 9.7, "PBE0-D3(BJ)": 9.7, "r²SCAN-D4": 9.6, "ωB97M(2)": 9.7, "CCSD(T)": 9.5}, "spread_across_methods_in_powers_of_ten": 0.2, "in_ωB97M-V": {"set_by": "the products' parting", "ΔH_kJ_per_mol": 110, "log10_of_the_prefactor_of_exp(−ΔH/RT)_per_s": 18.2}}}, "species": [{"species": "AlEt3(NH2Me)", "name": "triethyl(methylamine)aluminium", "formula": "C7H20AlN", "spin": "singlet", "starts_relaxed": {"by the learned potential": 48, "by DFT, until clearly higher": 3}, "in_PBE0-D3(BJ)": {"bonds_to_the_centre": [{"ligand": "Et", "count": 3, "distances_Å": {"Al–C": 1.99}, "bond_order": 0.77, "relaxed_force_constant_N_per_m": 201, "ligand's_intrinsic_charge_e": -0.42}, {"ligand": "NH2Me", "count": 1, "distances_Å": {"Al–N": 2.061}, "bond_order": 0.41, "relaxed_force_constant_N_per_m": 106, "ligand's_intrinsic_charge_e": 0.25}], "angles_degrees": {"C–Al–C": [116, 117, 118], "C–Al–N": [100, 101]}, "centre's_charge_e": {"intrinsic": 1.02, "Bader": 2.34}, "dipole_moment_D": 4.1, "highest_filled_level_eV": -6.26, "orbital_gap_eV": 5.65, "zero_point_energy_kJ_per_mol": 686.4, "entropy_at_298_K_J_per_mol_K": 510, "strongest_harmonic_infrared_bands_[cm⁻¹,km/mol]": [[660, 245], [1031, 103], [3006, 220], [3060, 272], [3077, 111]], "atoms_Å": "Al 0.000 0.000 0.000; C -0.271 -0.861 2.829; C 0.010 -1.392 1.422; H 0.529 -0.199 3.185; H -0.362 -1.651 3.582; H -1.198 -0.281 2.864; H -0.758 -2.133 1.164; H 0.950 -1.957 1.420; C 1.278 0.838 -2.563; C 0.997 -0.378 -1.679; H 0.354 1.348 -2.849; H 1.900 1.585 -2.053; H 1.803 0.587 -3.490; H 1.936 -0.901 -1.458; H 0.410 -1.106 -2.255; C -1.538 2.561 -0.390; C -1.686 1.052 -0.183; H -1.101 3.053 0.487; H -2.490 3.068 -0.574; H -0.891 2.796 -1.242; H -2.240 0.633 -1.033; H -2.332 0.872 0.685; C 2.601 0.996 1.072; N 1.212 1.425 0.866; H 2.603 0.099 1.689; H 3.207 1.766 1.552; H 3.037 0.743 0.108; H 1.178 2.258 0.288; H 0.788 1.679 1.752"}}, {"species": "AlEt3", "name": "triethylaluminium", "formula": "C6H15Al", "spin": "singlet", "starts_relaxed": {"by the learned potential": 32, "by DFT, until clearly higher": 3}, "in_PBE0-D3(BJ)": {"bonds_to_the_centre": [{"ligand": "Et", "count": 3, "distances_Å": {"Al–C": 1.967}, "bond_order": 0.82, "relaxed_force_constant_N_per_m": 216, "ligand's_intrinsic_charge_e": -0.37}], "angles_degrees": {"C–Al–C": [120]}, "centre's_charge_e": {"intrinsic": 1.12, "Bader": 2.27}, "dipole_moment_D": 0.02, "highest_filled_level_eV": -6.91, "orbital_gap_eV": 6.44, "zero_point_energy_kJ_per_mol": 506.6, "entropy_at_298_K_J_per_mol_K": 437, "strongest_harmonic_infrared_bands_[cm⁻¹,km/mol]": [[652, 193], [3007, 70], [3030, 155], [3090, 109], [3102, 104]], "atoms_Å": "Al 0.000 0.000 0.000; C 2.726 -1.173 0.277; C 1.542 -1.016 -0.677; H 3.141 -0.205 0.565; H 2.434 -1.675 1.203; H 3.542 -1.755 -0.160; H 1.177 -2.004 -0.990; H 1.870 -0.548 -1.614; C -1.163 1.589 2.236; C 0.007 0.689 1.842; H -1.109 1.916 3.279; H -2.123 1.083 2.108; H -1.203 2.491 1.620; H 0.057 -0.178 2.516; H 0.959 1.208 2.010; C -1.438 -0.164 -2.606; C -1.563 0.302 -1.155; H -1.220 -1.233 -2.669; H -2.350 0.013 -3.183; H -0.625 0.350 -3.125; H -2.421 -0.189 -0.676; H -1.816 1.369 -1.119"}}, {"species": "MeNH2", "name": "methylamine", "formula": "CH5N", "smiles": "CN", "spin": "singlet"}], "run_times": ["search over shapes, conformers and spins, with the learned potential OrbMol-v2, 3 runs (7 to 29 atoms): 12 to 423 s each on 4 vCPUs (AMD EPYC, Intel Xeon).", "PBE0-D3(BJ) relaxations and vibrations, in the DFT code (29 atoms): 155 s on 16 vCPUs (AMD EPYC).", "single points in four functionals, with PBE0's charges and bond orders, in the DFT code (29 atoms): 79 s on 16 vCPUs (AMD EPYC).", "PBE0-D3(BJ) relaxations and vibrations, in the DFT code (22 atoms): 84 s on 8 vCPUs (AMD EPYC).", "single points in four functionals, with PBE0's charges and bond orders, in the DFT code (22 atoms): 69 s on 8 vCPUs (AMD EPYC).", "PBE0-D3(BJ) relaxations and vibrations, in the DFT code (7 atoms): 18 s on 4 vCPUs (AMD EPYC).", "single points in four functionals, with PBE0's charges and bond orders, in the DFT code (7 atoms): 11 s on 4 vCPUs (AMD EPYC).", "CCSD(T) in a triple-zeta basis, and MP2 in a quadruple-zeta one, in the DFT code (29 atoms): 31 s on one H100.", "CCSD(T) in a triple-zeta basis, and MP2 in a quadruple-zeta one, in the DFT code (22 atoms): 281 s on 16 vCPUs (AMD EPYC).", "CCSD(T) in a triple-zeta basis, and MP2 in a quadruple-zeta one, in the DFT code (7 atoms): 5 s on 4 vCPUs (AMD EPYC).", "PBE0-D3(BJ) single points of the two unrelaxed fragments, in the DFT code (22 atoms): 9 s on 8 vCPUs (AMD EPYC)."]}